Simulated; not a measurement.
{"formula": "Cu7Au3Ga4", "space_group": "C2/m", "property": "optical response and colour of a metal", "method": {"name": "r²SCAN", "program": "dft", "known_error": "In our tests on 21 metals, its reflectance near 633 nm missed the measured one by 4 percentage points in the median, but by 19 to 28 in copper, TiN and AuAl₂, and in an earlier test by 38 in VN."}, "notes": ["The spectrum is that of independent particles, without local fields or spin–orbit coupling. The free electrons' damping isn't calculated, but taken as 0.1 eV. The transitions between bands are smeared by 0.1 eV, and their lifetimes, which would smooth peaks and dips, are left out.", "A reflectance is a flat surface's at normal incidence, and the colour is that of its mirror reflection in daylight. They and ε are means over polarisations. The film is free-standing and has that mean ε, and the sunlight is AM1.5G. The sphere is far smaller than the wavelength, and a value for a range is a mean over photon energy.", "r²SCAN puts the filled d bands of Cu and Au too high, so any transitions from them begin too low, in a true metal by some tenths of an eV.", "The lowest plasmon is taken as the first energy at which ε₁ rises through zero with an ε₂ under 2, or under 5 if that zero is sharp. The strongest peak of energy loss can lie far higher. Over 8 eV ε₁ often grazes zero, so the plasmon can be many eV wide, and another zero could have counted. Its energy hasn't been tested against measurement."], "values": {"unscreened_plasma_energy_of_free_electrons_eV": 6.83, "least_unscreened_plasma_energy_over_polarisations_eV": 6.4, "polarisation_of_plasmon_and_onset": "in the direction in which the crystal conducts best", "lowest_plasmon_eV": 13.91, "interband_onset_eV": null, "reflectance_percent": {"450 nm": 55, "550 nm": 61, "633 nm": 66, "650 nm": 67}, "permittivity_at_633_nm": {"ε1": -10, "ε2": 15}, "interband_ε2": {"0.5 eV": 93, "0.75 eV": 41, "1 eV": 22, "1.25 eV": 16, "1.5 eV": 14, "2 eV": 14, "3 eV": 11, "5 eV": 6.3}, "plasmonic_quality_−ε1/ε2_at_633_nm": 0.72, "colour_CIELAB": {"L*": 83, "a*": 2, "b*": 6, "C*": 6}, "sunlight_absorbed_by_an_opaque_piece_percent": 27, "daylight_through_a_10_nm_film_percent": 30, "width_of_hyperbolic_range_eV": 0.0, "absorption_of_a_small_sphere_in_water_um2_per_um3": {"400 to 700 nm": 19, "700 to 1350 nm": 3.6}, "mean_interband_ε2_from_800_to_2500_nm": 31}, "structure": {"cell": {"a": 12.295, "b": 4.071, "c": 9.821, "beta": 127.1}, "sites": [["Cu", "2a", 0, 0, 0], ["Cu", "4i", 0.1819, 0, 0.9234], ["Cu", "4i", 0.3412, 0, 0.5068], ["Cu", "4i", 0.4418, 0, 0.0877], ["Au", "2c", 0, 0, 0.5], ["Au", "4i", 0.2927, 0, 0.7416], ["Ga", "4i", 0.0754, 0, 0.2945], ["Ga", "4i", 0.3509, 0, 0.2558]], "relaxed_in": "r²SCAN", "starting_structure": "a calculated one from the Alexandria database"}, "ground_state": {"method": "r²SCAN", "program": "dft", "energy_above_hull_meV_per_atom": 58, "magnetic_order": "none"}, "notes_on_the_results": {"notes": ["The free electrons' plasma energy is 6.83 eV (7.5 along b, 6.6 at 21° from a and 6.4 at 58° from c). The plasmon is given for light polarised in the direction in which the crystal conducts best. With the transitions between bands, the lowest plasmon lies at 13.91 eV, where that polarisation's ε₁ rises through zero and ε₂, with the free electrons' part, is 1.3.", "For light polarised in the direction in which the crystal conducts best, the ε₂ of the transitions between bands is already over 1 at 0.3 eV, the lowest energy that is looked at, so no onset is given. A clear window, in which it stays under 1 just above the plasmon, is looked for only where the plasmon lies under 5 eV.", "At 633 nm, depending on the polarisation, the reflectance runs from 62 to 71%, a contrast of 10 points by the unrounded values.", "The absorption of a small sphere of it in water has no strong, clear peak between 0.5 and 5 eV, but rises to 79 μm² per μm³ by 5 eV. The sphere's plasmon needs ε₁ near −3.5 and a small ε₂."]}, "run_times": {"this_property": ["r²SCAN single point with independent-particle optics (14 atoms, 375 k-points, 185 bands, k·p interpolation between the k-points): 2.9 min on 16 vCPUs (Intel Xeon)."]}}